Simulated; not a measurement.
{"material": "Pd(111) on Mo-ended Mo₂B(001) (CuAl₂ structure)", "family": "metal films on borides", "design": {"metal": "Pd(111)", "substrate": "Mo2B(001):Mo"}, "interface": "Pd(111) on Mo-ended Mo₂B(001) (CuAl₂ structure)", "metal_structure": "fcc", "model": "A clean film on a clean face, at 0 K. It is strained to a common cell with at least six of its atoms to a layer, and never to a smaller one or a multiple of that, even where the two lattices match, so it usually meets the face at many different sites. The work of adhesion is the work to part them, or twice the metal's surface energy if that is less. The contact angle follows from it by the Young–Dupré equation.", "method": "r²SCAN+rVV10 with PAW at 450 eV, in the DFT code. The learned potential PET-MAD searched for the face's reconstruction and the film's placing, and DFT relaxed the lowest that it found, with the ceramic's lower half held and the film's outer layers rigid. There is no dipole correction. Each material's crystal and surface energy, and an insulator's band edges, were calculated once beforehand, and aren't among this design's timed runs.", "check_against_measurements": {"summary": "The work of adhesion was compared with published wetting, mostly read at second hand (Samsonov 1973, Passerone 2006 and 2007, and others). Nearly all is of liquid drops, whose works were divided by 0.78, the median ratio of the liquids' measured tensions to the calculated surface energies. On 18 pairs, changes were 1.21 J/m² off, against 1.36 for predicting none. All 18 were calculated to wet fully, though 13 were measured at over 90°, perhaps on oxidised faces. Each value is then twice the metal's surface energy, whatever the substrate. With one disputed pair, Cu on TiB₂, the method is no better than predicting no change. The height is unchecked. Those pairs are all on TiB₂, ZrB₂ and HfB₂, so the other borides are unchecked, as are films of Sb, Bi and compounds.", "properties": {"work of adhesion": {"bar": "missed, with an error in a change of 1.21 J/m² where at most 0.45 was allowed, and 55% of signs right where 80% were needed", "least_change_taken_as_resolved": "1.3 J/m²"}}}, "warnings": ["This face's ending names its highest atoms, or an ionic crystal's highest cation, which needn't make up its whole outer plane."], "work_of_adhesion_J_per_m2": 3.78, "work_to_part_J_per_m2": 5.27, "work_to_part_before_sides_relax_J_per_m2": 5.48, "work_to_part_by_PET_MAD_J_per_m2": 4.49, "contact_angle_degrees": 0, "metal_surface_energy_J_per_m2": 1.89, "ceramic_surface_energy_mean_of_both_faces_J_per_m2": 3.36, "first_layer_above_highest_ceramic_atom_angstrom": 2.18, "first_layer_to_nearest_ceramic_atom": {"Pd–Mo": {"least_angstrom": 2.5, "mean_angstrom": 2.6}, "Pd–B": {"least_angstrom": 3.3, "mean_angstrom": 3.69}}, "in_the_top_angstrom_of_a_cell_of_the_bare_face": "4 Mo and 1 B", "area_angstrom2": 91.7, "film_principal_strains": [0.0423, -0.0412], "angle_as_laid_between_film_shortest_in_plane_bond_and_face_shortest_repeat_degrees": 0.0, "k_mesh": [5, 2, 1], "crystals": ["Mo₂B is indexed in I4/mcm, with a = 5.530 Å, c = 4.740 Å, as DFT relaxed it. It started from the Crystallography Open Database's entry 1511240, which PET-MAD relaxed first."], "structure_relaxed_by_PET_MAD": {"cell_angstrom": [[5.53, 0.0, 0.0], [0.0, 16.59, 0.0], [0.0, 0.0, 27.859]], "elements": ["Mo", "Mo", "Mo", "Mo", "Mo", "Mo", "Mo", "Mo", "Mo", "Mo", "Mo", "Mo", "B", "B", "B", "B", "B", "B", "Mo", "Mo", "Mo", "Mo", "Mo", "Mo", "Mo", "Mo", "Mo", "Mo", "Mo", "Mo", "B", "B", "B", "B", "B", "B", "Mo", "Mo", "Mo", "Mo", "Mo", "Mo", "Mo", "Mo", "Mo", "Mo", "Mo", "Mo", "B", "B", "B", "B", "B", "B", "Mo", "Mo", "Mo", "Mo", "Mo", "Mo", "Mo", "Mo", "Mo", "Mo", "Mo", "Mo", "B", "B", "B", "B", "B", "B", "Pd", "Pd", "Pd", "Pd", "Pd", "Pd", "Pd", "Pd", "Pd", "Pd", "Pd", "Pd", "Pd", "Pd", "Pd", "Pd", "Pd", "Pd", "Pd", "Pd", "Pd", "Pd", "Pd", "Pd", "Pd", "Pd", "Pd", "Pd", "Pd", "Pd", "Pd", "Pd", "Pd", "Pd", "Pd", "Pd", "Pd", "Pd", "Pd", "Pd", "Pd", "Pd", "Pd", "Pd", "Pd", "Pd", "Pd", "Pd", "Pd", "Pd", "Pd", "Pd", "Pd", "Pd", "Pd", "Pd"], "positions_angstrom": [[3.761, 15.533, 13.328], [3.623, 4.48, 13.322], [3.683, 10.097, 13.316], [1.039, 14.85, 13.304], [0.987, 3.698, 13.324], [0.946, 9.24, 13.315], [1.916, 12.106, 13.323], [1.764, 1.045, 13.324], [1.848, 6.484, 13.316], [4.538, 12.886, 13.327], [4.499, 1.748, 13.297], [4.588, 7.349, 13.316], [2.781, 13.831, 12.071], [2.751, 2.756, 12.076], [2.766, 8.292, 12.188], [5.528, -0.0, 12.193], [5.505, 5.517, 12.256], [5.556, 11.07, 12.256], [0.939, 12.868, 10.969], [0.92, 1.819, 10.954], [0.943, 7.349, 10.971], [3.735, 11.978, 10.955], [3.708, 0.919, 10.954], [3.716, 6.469, 10.974], [4.612, 14.771, 10.957], [4.59, 3.723, 10.968], [4.587, 9.242, 10.972], [1.82, 15.668, 10.955], [1.795, 4.607, 10.958], [1.814, 10.118, 10.975], [2.771, 13.822, 9.797], [2.763, 2.767, 9.795], [2.767, 8.295, 9.758], [0.0, -0.0, 9.715], [-0.004, 5.536, 9.714], [0.006, 11.053, 9.71], [3.703, 15.653, 8.545], [3.703, 4.593, 8.545], [3.703, 10.123, 8.545], [0.938, 14.763, 8.545], [0.938, 3.702, 8.545], [0.938, 9.233, 8.545], [1.828, 11.998, 8.545], [1.828, 0.938, 8.545], [1.828, 6.468, 8.545], [4.593, 12.888, 8.545], [4.593, 1.828, 8.545], [4.593, 7.358, 8.545], [0.0, 16.59, 7.391], [0.0, 5.53, 7.391], [0.0, 11.06, 7.391], [2.765, 13.825, 7.383], [2.765, 2.765, 7.383], [2.765, 8.295, 7.383], [0.929, 12.898, 6.202], [0.929, 1.838, 6.202], [0.929, 7.368, 6.202], [3.692, 11.989, 6.202], [3.692, 0.929, 6.202], [3.692, 6.459, 6.202], [4.601, 14.752, 6.202], [4.601, 3.692, 6.202], [4.601, 9.222, 6.202], [1.838, 15.661, 6.202], [1.838, 4.601, 6.202], [1.838, 10.131, 6.202], [2.765, 13.825, 5.5], [2.765, 2.765, 5.5], [2.765, 8.295, 5.5], [0.0, 16.59, 5.506], [0.0, 5.53, 5.506], [0.0, 11.06, 5.506], [5.857, 18.901, 15.536], [8.548, 19.089, 15.368], [7.447, 21.422, 15.554], [6.157, 23.736, 15.556], [10.298, 21.348, 15.562], [8.898, 23.678, 15.574], [7.697, 26.067, 15.578], [6.29, 28.39, 15.549], [10.436, 26.005, 15.55], [9.14, 28.332, 15.547], [8.04, 30.675, 15.378], [6.924, 16.452, 15.576], [10.739, 30.852, 15.531], [9.681, 16.732, 15.568], [5.543, 17.371, 17.862], [8.286, 17.412, 17.827], [7.139, 19.773, 17.824], [5.979, 22.142, 17.872], [9.901, 19.741, 17.804], [8.748, 22.12, 17.866], [7.521, 24.497, 17.868], [6.296, 26.864, 17.858], [10.281, 24.494, 17.862], [9.071, 26.861, 17.873], [7.843, 29.22, 17.816], [6.67, 31.567, 17.844], [10.599, 29.242, 17.848], [9.41, 31.613, 17.81], [5.315, 15.818, 20.112], [8.08, 15.818, 20.112], [6.895, 18.188, 20.112], [5.71, 20.558, 20.112], [9.66, 18.188, 20.112], [8.475, 20.558, 20.112], [7.29, 22.928, 20.112], [6.105, 25.298, 20.112], [10.055, 22.928, 20.112], [8.87, 25.298, 20.112], [7.685, 27.668, 20.112], [6.5, 30.038, 20.112], [10.45, 27.668, 20.112], [9.265, 30.038, 20.112], [5.579, 18.978, 22.358], [8.344, 18.978, 22.358], [7.159, 21.348, 22.358], [5.974, 23.718, 22.358], [9.924, 21.348, 22.358], [8.739, 23.718, 22.358], [7.554, 26.088, 22.358], [6.369, 28.458, 22.358], [10.319, 26.088, 22.358], [9.134, 28.458, 22.358], [7.949, 30.828, 22.358], [6.764, 16.608, 22.358], [10.714, 30.828, 22.358], [9.529, 16.608, 22.358]]}, "structure_relaxed_by_DFT": {"cell_angstrom": [[5.53, 0.0, 0.0], [0.0, 16.59, 0.0], [0.0, 0.0, 27.859]], "elements": ["Mo", "Mo", "Mo", "Mo", "Mo", "Mo", "Mo", "Mo", "Mo", "Mo", "Mo", "Mo", "B", "B", "B", "B", "B", "B", "Mo", "Mo", "Mo", "Mo", "Mo", "Mo", "Mo", "Mo", "Mo", "Mo", "Mo", "Mo", "B", "B", "B", "B", "B", "B", "Mo", "Mo", "Mo", "Mo", "Mo", "Mo", "Mo", "Mo", "Mo", "Mo", "Mo", "Mo", "B", "B", "B", "B", "B", "B", "Mo", "Mo", "Mo", "Mo", "Mo", "Mo", "Mo", "Mo", "Mo", "Mo", "Mo", "Mo", "B", "B", "B", "B", "B", "B", "Pd", "Pd", "Pd", "Pd", "Pd", "Pd", "Pd", "Pd", "Pd", "Pd", "Pd", "Pd", "Pd", "Pd", "Pd", "Pd", "Pd", "Pd", "Pd", "Pd", "Pd", "Pd", "Pd", "Pd", "Pd", "Pd", "Pd", "Pd", "Pd", "Pd", "Pd", "Pd", "Pd", "Pd", "Pd", "Pd", "Pd", "Pd", "Pd", "Pd", "Pd", "Pd", "Pd", "Pd", "Pd", "Pd", "Pd", "Pd", "Pd", "Pd", "Pd", "Pd", "Pd", "Pd", "Pd", "Pd"], "positions_angstrom": [[3.722, 15.581, 13.286], [3.633, 4.536, 13.276], [3.661, 10.12, 13.273], [1.002, 14.831, 13.264], [0.929, 3.704, 13.276], [0.925, 9.23, 13.28], [1.902, 12.056, 13.277], [1.81, 1.018, 13.28], [1.869, 6.468, 13.272], [4.589, 12.888, 13.281], [4.535, 1.772, 13.26], [4.613, 7.363, 13.281], [2.782, 13.824, 12.042], [2.748, 2.771, 12.037], [2.767, 8.294, 12.097], [5.531, 0.002, 12.143], [5.511, 5.529, 12.174], [5.549, 11.063, 12.178], [0.945, 12.874, 10.922], [0.919, 1.819, 10.911], [0.94, 7.349, 10.92], [3.736, 11.987, 10.913], [3.716, 0.925, 10.914], [3.718, 6.462, 10.922], [4.61, 14.773, 10.914], [4.584, 3.718, 10.919], [4.592, 9.244, 10.921], [1.814, 15.665, 10.913], [1.796, 4.608, 10.911], [1.813, 10.131, 10.923], [2.772, 13.826, 9.805], [2.759, 2.765, 9.806], [2.765, 8.296, 9.791], [-0.0, -0.0, 9.726], [-0.004, 5.535, 9.729], [0.004, 11.057, 9.73], [3.703, 15.653, 8.545], [3.703, 4.593, 8.545], [3.703, 10.123, 8.545], [0.938, 14.763, 8.545], [0.938, 3.702, 8.545], [0.938, 9.233, 8.545], [1.828, 11.998, 8.545], [1.828, 0.938, 8.545], [1.828, 6.468, 8.545], [4.593, 12.888, 8.545], [4.593, 1.828, 8.545], [4.593, 7.358, 8.545], [0.0, 16.59, 7.391], [0.0, 5.53, 7.391], [0.0, 11.06, 7.391], [2.765, 13.825, 7.383], [2.765, 2.765, 7.383], [2.765, 8.295, 7.383], [0.929, 12.898, 6.202], [0.929, 1.838, 6.202], [0.929, 7.368, 6.202], [3.692, 11.989, 6.202], [3.692, 0.929, 6.202], [3.692, 6.459, 6.202], [4.601, 14.752, 6.202], [4.601, 3.692, 6.202], [4.601, 9.222, 6.202], [1.838, 15.661, 6.202], [1.838, 4.601, 6.202], [1.838, 10.131, 6.202], [2.765, 13.825, 5.5], [2.765, 2.765, 5.5], [2.765, 8.295, 5.5], [0.0, 16.59, 5.506], [0.0, 5.53, 5.506], [0.0, 11.06, 5.506], [5.877, 18.903, 15.467], [8.581, 19.074, 15.319], [7.449, 21.419, 15.458], [6.161, 23.726, 15.483], [10.288, 21.338, 15.507], [8.906, 23.686, 15.515], [7.698, 26.05, 15.516], [6.308, 28.387, 15.499], [10.437, 26.014, 15.482], [9.149, 28.33, 15.462], [8.033, 30.681, 15.315], [6.932, 16.458, 15.524], [10.748, 30.845, 15.473], [9.713, 16.726, 15.52], [5.563, 17.379, 17.788], [8.3, 17.422, 17.746], [7.157, 19.784, 17.748], [5.988, 22.153, 17.782], [9.92, 19.748, 17.728], [8.755, 22.126, 17.779], [7.525, 24.505, 17.785], [6.312, 26.873, 17.777], [10.285, 24.505, 17.79], [9.088, 26.876, 17.794], [7.861, 29.228, 17.735], [6.688, 31.569, 17.773], [10.612, 29.254, 17.77], [9.428, 31.624, 17.735], [5.302, 15.806, 20.019], [8.067, 15.806, 20.019], [6.882, 18.176, 20.019], [5.697, 20.546, 20.019], [9.647, 18.176, 20.019], [8.462, 20.546, 20.019], [7.277, 22.916, 20.019], [6.092, 25.286, 20.019], [10.042, 22.916, 20.019], [8.857, 25.286, 20.019], [7.672, 27.656, 20.019], [6.487, 30.026, 20.019], [10.437, 27.656, 20.019], [9.252, 30.026, 20.019], [5.565, 18.966, 22.265], [8.33, 18.966, 22.265], [7.145, 21.336, 22.265], [5.96, 23.706, 22.265], [9.91, 21.336, 22.265], [8.725, 23.706, 22.265], [7.54, 26.076, 22.265], [6.355, 28.446, 22.265], [10.305, 26.076, 22.265], [9.12, 28.446, 22.265], [7.935, 30.816, 22.265], [6.75, 16.596, 22.265], [10.7, 30.816, 22.265], [9.515, 16.596, 22.265]]}, "work_of_adhesion_is_capped": "The calculated work to part is larger than the metal's own work of cohesion, so the work of adhesion is the latter. The work to part is the interface's, and a margin of under about 0.1 J/m² doesn't settle which would break first.", "run_times": ["search of a film's placings with PET-MAD (128 atoms): 74 s on 16 vCPUs (AMD EPYC).", "r²SCAN+rVV10 relaxation of a slab, 5 runs (56 to 128 atoms): 43 to 1,061 s each on 16 vCPUs (AMD EPYC)."]}